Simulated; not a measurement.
{"stack_from_the_bottom_up": "Ta-terminated rock-salt TaN(111) | Al3Sc(111)", "subject": "The electrical resistance and the adhesion of a clean, sharp join of two conductors, as at the floor of a via in a chip's wiring.", "series": ["Sharp joins of Al3Sc and rock-salt TaN (what changes is their faces or their orientation, and with those the strains of the match)", "Sharp joins with Ta-terminated rock-salt TaN(111) (what changes is the other conductor, and with it the match of the lattices)", "Sharp joins with Al3Sc(111) (what changes is the other conductor, and with it the match of the lattices)"], "method": {"structure": "Plane-wave PAW r²SCAN in our DFT code, at 0 K, with a smooth cutoff centred on 510 eV and no spin–orbit coupling. The slab has 184 atoms and 112 Å², with vacuum beyond it and a dipole correction. Its crystals share one plane lattice, at which each bulk was relaxed along the normal. Each lead's outer planes keep that bulk's spacing, and the upper ones move as one block. The rest was relaxed with 8 k-points in the plane and 0.2 eV of Gaussian smearing, without spin.", "search": "The learned potentials PET-MAD-XS and PET-MAD proposed forms, in 450 relaxations and short anneals. Those varied each crystal's translation and twin, and the number of each lead's atoms at its face (by whole formula units), which come from or go to its bulk. 2 of 2 independent searches ended within 0.01 J/m² of PET-MAD's lowest. r²SCAN relaxed 3 forms, and the lowest that kept both leads' crystals whole is given. The faces, their terminations and orientation, and the repeat were chosen, and not searched. The interfaces were kept sharp, so mixing and reaction weren't tried. A separate search, which let N move, follows the structure.", "resistance": "Landauer transmission at zero bias between two semi-infinite perfect crystals, from plane-wave PAW DFT in our DFT code, in r²SCAN, PBEsol and LAK (the meta-GGA of Lebeda, Aschebrock and Kümmel), all on one structure. The junction's potential comes from a slab of 365 atoms, with about 15 Å or more of each crystal, k-points that span 38 Å or more, a Gaussian smearing of 0.1 eV and no search for lower electronic states. Each crystal's potential comes from a bulk run of its own. The plane waves fade out smoothly around 510 eV in r²SCAN, 480 eV in PBEsol and 570 eV in LAK. The conductance per area, G, is averaged over the electrons' energies at 300 K, with the atoms at rest, and is summed over 52 inequivalent k-points in r²SCAN, on a fixed mesh of 10×10. With G₁ and G₂ the perfect crystals' ballistic conductances, the specific resistance is 1/G − (1/G₁ + 1/G₂)/2, a formula that takes the arriving electrons' directions to be randomised. 1 fΩ m² is 10⁻¹⁵ Ω m².", "adhesion": "The work of adhesion parts two materials. A bare lead is left with a perfect, pure face, for which any atoms come from or go to its bulk. Each half keeps the stack's plane lattice, and was shaken and relaxed by r²SCAN, with no search for reconstructions. The energies are single points with 16 k-points and 0.15 eV of smearing, extrapolated to none, each with a search for lower electronic states, which tries other magnetic orders in r²SCAN only. PBEsol and RPBE use r²SCAN's structures, scaled evenly to their own mean volume of the two leads."}, "checks_and_errors": {"resistance": "This method missed its lab check. On sharp joins of 27 pairs of elemental metals, the main method differed from the resistances measured in cold, mostly sputtered multilayers by a factor of 1.8 on average, with 16 too high, and several off by over threefold. A magnet counted by a quarter of the sum of its two spins' resistances. Without the 4 pairs that mix most in those samples the mean factor was 1.6. Where two pairs' measurements differ by over 75%, it ordered them rightly 83% of the time. Through a layer of h-BN it was many orders of magnitude under the one measurement, whose transferred sheet may not have been in clean contact. We found no usable measurement for a conducting liner, a residue or a compound's join. As a second code, SIESTA with TBtrans repeated 88 of our smaller junctions in PBEsol, on the same structures and by the same formula. Of those, 53 had a liner or residue, and 81 were drawn at random. It gave no result on 2 more. It hadn't finished 2 more. Our DFT code's whole resistance differed from SIESTA's by a median 1.9%, and by at most 17%.", "adhesion": "Works of adhesion missed our lab check, on 12 similar pairs, nearly all with Cu. Clean cells at 0 K differed from the measurements, most of which were made hot, by 99% of their size on average (10 too high).", "our_tests_of_these_stacks": "In 12 stacks, longer leads with refined k-points moved the resistance by under 4%, but by 9% through graphene. In eight, denser k-points moved the work by under 1%. Relaxing 4 Å more of each lead moved the work by up to 3%, and the resistance by up to 4% in six joins and by 5, 9 and 21% through three crystalline films. In 12 joins drawn at random, a search of twice the effort from another seed found a form over 0.01 J/m² lower once, by 0.02 J/m². Another orientation can change both values far more. ", "limits": "A real join is often rough, mixed or contaminated. A small repeat has no widely spaced misfit dislocations, and fixes the crystals' orientation and strain. Rock-salt TaN is an exception to that test of the relaxed depth. The given work keeps TaN's Ta face ideal, both in the stack and bare, though the bare face is only a local minimum. "}, "layers_in_r²SCAN": {"lower TaN": {"crystal": "rock salt", "surface_cells": 13, "principal_strains_in_the_plane_percent": [1.6, 1.6], "strain_along_the_normal_percent": -2.1}, "upper Al3Sc": {"crystal": "L12", "surface_cells": 4, "principal_strains_in_the_plane_percent": [-1.5, -1.5], "strain_along_the_normal_percent": 0.6, "least_angle_between_its_closest_rows_of_metal_atoms_and_those_of_the_crystal_below_deg": 14}, "atoms_added_to_the_lower_and_the_upper_lead's_perfect_face": [0, 0]}, "resistance": {"by_method": {"r²SCAN": {"conductance_per_fOhm_m2": 0.3036, "perfect_crystal's_ballistic_conductance_per_fOhm_m2": {"lower TaN": 1.65, "upper Al3Sc": 0.54}, "percent_of_channels_reflected": {"lower TaN": 81.6, "upper Al3Sc": 43.8}, "percent_that_must_reflect_for_want_of_a_channel_at_the_same_wavevector_of_this_cell": {"lower TaN": 67.0, "upper Al3Sc": 0.0}, "change_in_the_resistance_on_every_other_k_point_percent": -0.2}, "PBEsol": {"conductance_per_fOhm_m2": 0.3094, "perfect_crystal's_ballistic_conductance_per_fOhm_m2": {"lower TaN": 1.66, "upper Al3Sc": 0.54}, "percent_of_channels_reflected": {"lower TaN": 81.3, "upper Al3Sc": 42.7}, "percent_that_must_reflect_for_want_of_a_channel_at_the_same_wavevector_of_this_cell": {"lower TaN": 67.0, "upper Al3Sc": 0.0}, "change_in_the_resistance_on_every_other_k_point_percent": -0.7}, "LAK": {"conductance_per_fOhm_m2": 0.305, "perfect_crystal's_ballistic_conductance_per_fOhm_m2": {"lower TaN": 1.65, "upper Al3Sc": 0.543}, "percent_of_channels_reflected": {"lower TaN": 81.5, "upper Al3Sc": 43.9}, "percent_that_must_reflect_for_want_of_a_channel_at_the_same_wavevector_of_this_cell": {"lower TaN": 67.0, "upper Al3Sc": 0.0}, "change_in_the_resistance_on_every_other_k_point_percent": 0.0}, "PBEsol+SOC": {"no_result": "It ran out of memory."}}, "range_across_methods_as_percent_of_their_mean": 3.0, "what_it_adds_to_a_via_of_10_by_10_nm_in_r²SCAN_ohm": 20.6, "specific_resistance_if_the_join_scattered_every_electron_at_random_from_r²SCAN's_leads_fOhm_m2": 1.23, "from_a_separate_search_with_only_the_TaN's_outer_two_planes_free": {"form": "It's that search's lowest form with whole leads, and its interface may differ from the given form's.", "atoms_added_to_the_lower_and_the_upper_lead's_perfect_face": [0, 0]}}, "adhesion": {"lower TaN | upper Al3Sc": {"work_of_adhesion_J_m2": {"r²SCAN": 3.52, "PBEsol": 3.69, "RPBE": 3.03}, "work_functions_of_the_parted_faces_in_r²SCAN_eV": {"lower half": 4.94, "upper half": 4.34}}}, "other_low_forms": [{"r²SCAN_energy_over_the_given_form_J_m2": 0.011, "doubts": ["Some of these results are doubtful; see the notes after them."], "notes_on_the_results": {"doubts": ["In r²SCAN: a crystal's potential in the slab strays from its bulk's by over 0.15 eV somewhere, so the slab may be too short."]}}], "with_copper_for_comparison": {"Ta-terminated rock-salt TaN(111) | Cu(111)": {"work_of_adhesion_J_m2": {"r²SCAN": 3.99, "PBEsol": 4.25, "RPBE": 3.27}, "notes": ["These values are for the TaN's ideal Ta face. The lowest form that we found with N moved out from beneath such a face (2 N, where each plane has 9 sites) is 0.26 J/m² lower in r²SCAN (6% of that interface's work). Its resistance in fΩ m² is 1.72 in r²SCAN, 1.6 in PBEsol and 1.77 in LAK. Parting that form where it has such N takes 3.04 J/m² in r²SCAN, counted to bare TaN that keeps the moved N, and not to the ideal bare face, which mostly lies higher.", "It's that search's lowest form with whole leads, and its interface may differ from the given form's."]}, "Cu(111) | Al3Sc(111)": {"work_of_adhesion_J_m2": {"r²SCAN": 2.57, "PBEsol": 2.73, "RPBE": 1.98}}}, "bonds_and_charges_in_r²SCAN": {"lower TaN | upper Al3Sc": {"spacing_of_the_two_first_layers_A": 2.42, "their_ranges_of_heights_A": [0.27, 0.51], "pairs_of_the_two_materials": {"N-Al": {"shortest_A": 3.54}, "N-Sc": {"shortest_A": 3.77}, "Ta-Al": {"shortest_A": 2.68, "within_3.19_A": {"per_nm2": 20.5, "mean_A": 2.83}}, "Ta-Sc": {"shortest_A": 2.85, "within_3.48_A": {"per_nm2": 9.8, "mean_A": 3.14}}}, "atoms_at_the_interface": {"lower TaN": {"Ta": {"atoms": 13, "mean_bader_charge_e": 0.67}}, "upper Al3Sc": {"Sc": {"atoms": 4, "mean_bader_charge_e": 1.28}, "Al": {"atoms": 12, "mean_bader_charge_e": -0.19}}}}, "the leads' deeper relaxed planes": {"lower TaN": {"N": {"atoms": 26, "mean_bader_charge_e": -1.84}, "Ta": {"atoms": 26, "mean_bader_charge_e": 1.84}}, "upper Al3Sc": {"Sc": {"atoms": 8, "mean_bader_charge_e": 1.26}, "Al": {"atoms": 24, "mean_bader_charge_e": -0.44}}}, "net_bader_charge_e_per_nm2": {"lower TaN": -2.5, "upper Al3Sc": 2.5}}, "notes": ["These values are for the TaN's ideal Ta face. The lowest form that we found with N moved out from beneath such a face (6 N, where each plane has 13 sites) is 0.67 J/m² lower in r²SCAN (19% of that interface's work). Its resistance in fΩ m² is 2.37 in r²SCAN, 2.28 in PBEsol and 2.42 in LAK. Parting that form where it has such N takes 2.59 J/m² in r²SCAN, counted to bare TaN that keeps the moved N, and not to the ideal bare face, which mostly lies higher."], "structure": {"about": "The relaxed slab. Its first 39 atoms and its next 32 are perfect crystal, which the lower and the upper lead continue.", "cell_A": [[11.384, 0.0, 0.0], [-5.692, 9.8588, 0.0], [0.0, 0.0, 34.0]], "atoms_A": [["N", 7.443, 3.792, 8.984], ["N", 6.568, 6.825, 8.984], ["N", 0.0, 0.0, 8.984], ["N", -0.876, 3.033, 8.984], ["N", -1.751, 6.067, 8.984], ["N", -2.627, 9.1, 8.984], ["N", 2.189, 2.275, 8.984], ["N", 1.314, 5.309, 8.984], ["N", 0.438, 8.342, 8.984], ["N", 5.254, 1.517, 8.984], ["N", 4.378, 4.55, 8.984], ["N", 3.503, 7.584, 8.984], ["N", 8.319, 0.758, 8.984], ["Ta", 5.692, 3.286, 7.742], ["Ta", 4.816, 6.32, 7.742], ["Ta", 3.941, 9.353, 7.742], ["Ta", 8.757, 2.528, 7.742], ["Ta", 7.881, 5.561, 7.742], ["Ta", -4.378, 8.595, 7.742], ["Ta", 0.438, 1.77, 7.742], ["Ta", -0.438, 4.803, 7.742], ["Ta", -1.314, 7.836, 7.742], ["Ta", 3.503, 1.011, 7.742], ["Ta", 2.627, 4.045, 7.742], ["Ta", 1.751, 7.078, 7.742], ["Ta", 6.568, 0.253, 7.742], ["N", 6.13, 5.056, 6.5], ["N", 5.254, 8.089, 6.5], ["N", 10.07, 1.264, 6.5], ["N", -2.189, 4.297, 6.5], ["N", -3.065, 7.331, 6.5], ["N", 1.751, 0.506, 6.5], ["N", 0.876, 3.539, 6.5], ["N", 0.0, 6.573, 6.5], ["N", -0.876, 9.606, 6.5], ["N", 3.941, 2.781, 6.5], ["N", 3.065, 5.814, 6.5], ["N", 2.189, 8.848, 6.5], ["N", 7.006, 2.022, 6.5], ["Sc", 5.171, 1.487, 24.87], ["Sc", -0.521, 1.487, 24.87], ["Sc", -3.367, 6.417, 24.87], ["Sc", 2.325, 6.417, 24.87], ["Al", 3.748, 3.952, 24.87], ["Al", -1.944, 3.952, 24.87], ["Al", -4.79, 8.882, 24.87], ["Al", 0.902, 8.882, 24.87], ["Al", 6.594, 3.952, 24.87], ["Al", 0.902, 3.952, 24.87], ["Al", -1.944, 8.882, 24.87], ["Al", 3.748, 8.882, 24.87], ["Al", 2.325, 1.487, 24.87], ["Al", 8.017, 1.487, 24.87], ["Al", 5.171, 6.417, 24.87], ["Al", -0.521, 6.417, 24.87], ["Sc", 8.017, 3.131, 27.243], ["Sc", 2.325, 3.131, 27.243], ["Sc", -0.521, 8.06, 27.243], ["Sc", 5.171, 8.06, 27.243], ["Al", 6.594, 5.595, 27.243], ["Al", 0.902, 5.595, 27.243], ["Al", 3.748, 0.666, 27.243], ["Al", 9.44, 0.666, 27.243], ["Al", -1.944, 5.595, 27.243], ["Al", 3.748, 5.595, 27.243], ["Al", 6.594, 0.666, 27.243], ["Al", 0.902, 0.666, 27.243], ["Al", 5.171, 3.131, 27.243], ["Al", -0.521, 3.131, 27.243], ["Al", -3.367, 8.06, 27.243], ["Al", 2.325, 8.06, 27.243], ["Ta", 3.946, 9.529, 15.198], ["Ta", 8.748, 2.581, 15.243], ["Ta", 7.805, 5.44, 15.206], ["Ta", -4.321, 8.697, 15.38], ["Ta", 0.516, 1.913, 15.139], ["Ta", -0.484, 4.87, 15.408], ["Ta", -1.423, 7.817, 15.149], ["Ta", 3.528, 1.042, 15.181], ["Ta", 2.554, 4.181, 15.275], ["Ta", 1.583, 7.265, 15.204], ["Ta", 6.491, 0.378, 15.266], ["Ta", 5.561, 3.316, 15.141], ["Ta", 4.579, 6.439, 15.379], ["N", 9.988, 1.426, 13.97], ["N", -2.12, 4.336, 13.949], ["N", -3.331, 7.302, 14.103], ["N", 1.753, 0.479, 13.96], ["N", 0.821, 3.777, 14.044], ["N", -0.008, 6.463, 13.971], ["N", -0.866, 9.682, 13.967], ["N", 3.712, 2.825, 13.99], ["N", 2.962, 5.82, 13.967], ["N", 2.13, 9.077, 14.038], ["N", 7.071, 2.035, 13.979], ["N", 5.968, 5.311, 14.181], ["N", 5.377, 8.067, 14.155], ["Ta", 8.29, 0.779, 12.598], ["Ta", 7.33, 3.933, 12.927], ["Ta", 6.534, 6.775, 12.66], ["Ta", 11.275, 0.017, 12.961], ["Ta", -0.748, 3.081, 12.724], ["Ta", -1.844, 6.235, 12.879], ["Ta", -2.636, 8.971, 12.82], ["Ta", 1.964, 2.373, 12.762], ["Ta", 1.244, 5.286, 12.589], ["Ta", 0.412, 8.33, 12.899], ["Ta", 5.226, 1.688, 12.845], ["Ta", 4.442, 4.515, 12.863], ["Ta", 3.508, 7.722, 13.047], ["N", 8.686, 2.67, 11.708], ["N", 7.977, 5.496, 11.514], ["N", -4.484, 8.694, 11.596], ["N", 0.39, 1.6, 11.461], ["N", -0.632, 4.913, 11.524], ["N", -1.216, 7.854, 11.475], ["N", 3.438, 1.029, 11.76], ["N", 2.734, 4.067, 11.5], ["N", 1.825, 7.221, 11.702], ["N", 6.437, 0.258, 11.563], ["N", 5.717, 3.34, 11.461], ["N", 4.611, 6.354, 11.682], ["N", 4.008, 9.314, 11.538], ["Ta", 7.103, 2.006, 10.267], ["Ta", 6.098, 5.241, 10.364], ["Ta", 5.232, 7.952, 10.279], ["Ta", 9.962, 1.371, 10.322], ["Ta", -2.22, 4.13, 10.25], ["Ta", -3.125, 7.385, 10.347], ["Ta", 1.901, 0.523, 10.277], ["Ta", 0.829, 3.558, 10.331], ["Ta", 0.15, 6.556, 10.316], ["Ta", -1.044, 9.743, 10.286], ["Ta", 3.909, 2.631, 10.284], ["Ta", 2.95, 5.951, 10.298], ["Ta", 2.192, 8.842, 10.281], ["Sc", 2.382, 6.263, 17.784], ["Sc", -3.323, 6.587, 17.804], ["Sc", -0.645, 1.433, 17.735], ["Sc", 5.197, 1.518, 17.752], ["Al", 0.895, 8.763, 17.562], ["Al", -4.876, 8.904, 17.995], ["Al", -1.96, 4.032, 17.602], ["Al", 4.013, 4.042, 17.542], ["Al", 3.812, 8.664, 17.748], ["Al", -2.078, 9.074, 17.486], ["Al", 0.874, 3.876, 17.586], ["Al", 6.751, 4.017, 17.516], ["Al", -0.482, 6.486, 17.586], ["Al", 5.267, 6.439, 17.974], ["Al", 8.003, 1.272, 17.538], ["Al", 2.207, 1.554, 17.485], ["Sc", 5.164, 8.063, 20.245], ["Sc", -0.543, 8.079, 20.015], ["Sc", 2.335, 3.138, 20.024], ["Sc", 8.017, 3.112, 20.029], ["Al", 9.408, 0.647, 20.099], ["Al", 3.722, 0.675, 20.073], ["Al", 0.901, 5.587, 20.076], ["Al", 6.626, 5.596, 20.144], ["Al", 0.877, 0.696, 20.136], ["Al", 6.592, 0.655, 20.093], ["Al", 3.765, 5.58, 20.152], ["Al", -1.948, 5.613, 20.073], ["Al", 2.314, 8.056, 20.071], ["Al", -3.37, 8.093, 20.169], ["Al", -0.533, 3.12, 20.049], ["Al", 5.183, 3.145, 20.09], ["Sc", -3.363, 9.715, 22.483], ["Sc", 2.325, 9.696, 22.457], ["Sc", 5.178, 4.767, 22.477], ["Sc", -0.522, 4.772, 22.442], ["Al", 0.908, 2.32, 22.484], ["Al", 6.595, 2.301, 22.473], ["Al", 3.732, 7.226, 22.519], ["Al", -1.931, 7.243, 22.483], ["Al", 3.755, 2.309, 22.466], ["Al", 9.441, 2.308, 22.464], ["Al", 6.616, 7.23, 22.519], ["Al", 0.896, 7.237, 22.471], ["Al", 5.172, 9.728, 22.518], ["Al", -0.519, 9.712, 22.467], ["Al", 2.321, 4.765, 22.479], ["Al", 8.027, 4.76, 22.485]]}, "forms_with_N_moved_into_an_interface": {"method": "A separate search moved N from the plane just beneath the Ta face into the interface, and left vacancies. An N counts as moved if it ends beyond the outer Ta plane's mean height. In 450 relaxations, the learned potentials PET-MAD-XS and PET-MAD varied how many moved, their places and the crystals' translation. r²SCAN relaxed their lowest form for 4 counts of moved N. N wasn't taken from deeper planes or dissolved in a neighbour, so a lower form may well exist, and no barrier was calculated. The single points, transmissions and partings are made as for the given form, and the last two only where this one is lower.", "r²SCAN_energy_over_the_lowest_ideal_form_on_the_relaxations'_k_points_J_m2": {"1 N": -0.18, "5 N": -0.62, "6 N": -0.68, "7 N": -0.61}, "the_lowest": {"form": "At lower TaN | upper Al3Sc, 6 N, for a plane's 13, lie 0.8 to 1.2 Å beyond the mean height of the TaN's outer Ta plane, and 1.9 to 2.0 Å from the nearest atom (Al or Sc) of the other material.", "single_point_energy_over_the_given_form_J_m2": {"r²SCAN": -0.67, "PBEsol": -0.54, "RPBE": -0.62}, "work_of_adhesion_with_the_moved_N_left_on_the_TaN_J_m2": {"lower TaN | upper Al3Sc": {"r²SCAN": 2.59, "PBEsol": 2.83, "RPBE": 2.03}}, "notes": ["Its work is counted to a bare face that keeps that N, whereas the given form's is counted to the ideal one. So it can be the smaller though this stack is lower, and a cut that takes the N from the TaN wasn't tried.", "The TaN's distortion and the other material's face can change too, so the changes in energy and resistance needn't be the moved N's alone."], "structure": {"about": "The relaxed slab. Its first 39 atoms and its next 32 are perfect crystal, which the lower and the upper lead continue.", "cell_A": [[11.384, 0.0, 0.0], [-5.692, 9.8588, 0.0], [0.0, 0.0, 34.0]], "atoms_A": [["N", 7.443, 3.792, 8.984], ["N", 6.568, 6.825, 8.984], ["N", 0.0, 0.0, 8.984], ["N", -0.876, 3.033, 8.984], ["N", -1.751, 6.067, 8.984], ["N", -2.627, 9.1, 8.984], ["N", 2.189, 2.275, 8.984], ["N", 1.314, 5.309, 8.984], ["N", 0.438, 8.342, 8.984], ["N", 5.254, 1.517, 8.984], ["N", 4.378, 4.55, 8.984], ["N", 3.503, 7.584, 8.984], ["N", 8.319, 0.758, 8.984], ["Ta", 5.692, 3.286, 7.742], ["Ta", 4.816, 6.32, 7.742], ["Ta", 3.941, 9.353, 7.742], ["Ta", 8.757, 2.528, 7.742], ["Ta", 7.881, 5.561, 7.742], ["Ta", -4.378, 8.595, 7.742], ["Ta", 0.438, 1.77, 7.742], ["Ta", -0.438, 4.803, 7.742], ["Ta", -1.314, 7.836, 7.742], ["Ta", 3.503, 1.011, 7.742], ["Ta", 2.627, 4.045, 7.742], ["Ta", 1.751, 7.078, 7.742], ["Ta", 6.568, 0.253, 7.742], ["N", 6.13, 5.056, 6.5], ["N", 5.254, 8.089, 6.5], ["N", 10.07, 1.264, 6.5], ["N", -2.189, 4.297, 6.5], ["N", -3.065, 7.331, 6.5], ["N", 1.751, 0.506, 6.5], ["N", 0.876, 3.539, 6.5], ["N", 0.0, 6.573, 6.5], ["N", -0.876, 9.606, 6.5], ["N", 3.941, 2.781, 6.5], ["N", 3.065, 5.814, 6.5], ["N", 2.189, 8.848, 6.5], ["N", 7.006, 2.022, 6.5], ["Sc", 5.009, 3.886, 24.962], ["Sc", -0.683, 3.886, 24.962], ["Sc", -3.529, 8.815, 24.962], ["Sc", 2.163, 8.815, 24.962], ["Al", 3.586, 6.35, 24.962], ["Al", -2.106, 6.35, 24.962], ["Al", 0.74, 1.421, 24.962], ["Al", 6.432, 1.421, 24.962], ["Al", 6.432, 6.35, 24.962], ["Al", 0.74, 6.35, 24.962], ["Al", 3.586, 1.421, 24.962], ["Al", 9.278, 1.421, 24.962], ["Al", 2.163, 3.886, 24.962], ["Al", 7.855, 3.886, 24.962], ["Al", 5.009, 8.815, 24.962], ["Al", -0.683, 8.815, 24.962], ["Sc", 7.855, 5.529, 27.335], ["Sc", 2.163, 5.529, 27.335], ["Sc", 5.009, 0.599, 27.335], ["Sc", 10.701, 0.599, 27.335], ["Al", 6.432, 7.994, 27.335], ["Al", 0.74, 7.994, 27.335], ["Al", 3.586, 3.064, 27.335], ["Al", 9.278, 3.064, 27.335], ["Al", -2.106, 7.994, 27.335], ["Al", 3.586, 7.994, 27.335], ["Al", 6.432, 3.064, 27.335], ["Al", 0.74, 3.064, 27.335], ["Al", 5.009, 5.529, 27.335], ["Al", -0.683, 5.529, 27.335], ["Al", 2.163, 0.599, 27.335], ["Al", 7.855, 0.599, 27.335], ["Ta", 3.903, 9.334, 15.168], ["Ta", 8.772, 2.584, 15.276], ["Ta", 7.895, 5.637, 15.189], ["Ta", -4.431, 8.741, 15.171], ["Ta", 0.369, 1.796, 15.254], ["Ta", -0.406, 4.907, 15.259], ["Ta", -1.348, 7.814, 15.29], ["Ta", 3.527, 0.959, 15.257], ["Ta", 2.645, 4.077, 15.276], ["Ta", 1.781, 7.093, 15.162], ["Ta", 6.576, 0.188, 15.167], ["Ta", 5.76, 3.177, 15.267], ["Ta", 4.898, 6.265, 15.28], ["N", 10.034, 1.276, 13.992], ["N", -2.214, 4.38, 16.426], ["N", -3.077, 7.37, 13.977], ["N", 1.714, 0.591, 16.364], ["N", 0.925, 3.532, 16.389], ["N", -0.004, 6.595, 13.95], ["N", -0.896, 9.568, 13.965], ["N", 3.901, 2.711, 16.384], ["N", 3.103, 5.81, 13.995], ["N", 2.189, 8.826, 15.981], ["N", 7.051, 1.981, 13.99], ["N", 6.258, 4.927, 16.431], ["N", 5.238, 8.052, 13.967], ["Ta", 8.292, 0.586, 12.843], ["Ta", 7.501, 3.854, 12.869], ["Ta", 6.508, 6.654, 12.834], ["Ta", 0.15, 0.077, 12.843], ["Ta", -0.854, 3.143, 12.908], ["Ta", -1.782, 5.924, 12.862], ["Ta", -2.761, 9.217, 12.9], ["Ta", 2.184, 2.275, 12.893], ["Ta", 1.309, 5.127, 12.839], ["Ta", 0.569, 8.382, 12.828], ["Ta", 5.165, 1.62, 12.839], ["Ta", 4.477, 4.435, 12.94], ["Ta", 3.385, 7.685, 12.843], ["N", 8.777, 2.474, 11.716], ["N", 7.912, 5.592, 11.468], ["N", -4.395, 8.549, 11.511], ["N", 0.37, 1.748, 11.539], ["N", -0.433, 4.834, 11.462], ["N", -1.348, 7.85, 11.749], ["N", 3.58, 0.998, 11.541], ["N", 2.663, 4.101, 11.558], ["N", 1.729, 6.971, 11.513], ["N", 6.511, 0.306, 11.496], ["N", 5.73, 3.267, 11.472], ["N", 4.733, 6.278, 11.708], ["N", 4.044, 9.385, 11.518], ["Ta", 7.169, 2.043, 10.283], ["Ta", 6.065, 5.135, 10.308], ["Ta", 5.188, 7.937, 10.294], ["Ta", 9.929, 1.37, 10.256], ["Ta", -2.235, 4.146, 10.282], ["Ta", -2.902, 7.396, 10.283], ["Ta", 1.847, 0.592, 10.299], ["Ta", 0.917, 3.421, 10.328], ["Ta", -0.108, 6.714, 10.299], ["Ta", -0.916, 9.415, 10.274], ["Ta", 3.796, 2.796, 10.318], ["Ta", 3.223, 5.88, 10.276], ["Ta", 2.223, 8.829, 10.279], ["Sc", 2.159, 8.813, 17.955], ["Sc", -3.317, 8.799, 17.811], ["Sc", -0.74, 3.647, 17.868], ["Sc", 4.838, 4.045, 17.883], ["Al", 6.58, 1.544, 17.626], ["Al", 0.864, 1.271, 17.977], ["Al", -2.039, 6.218, 17.541], ["Al", 3.302, 6.277, 17.536], ["Al", 9.524, 1.175, 17.518], ["Al", 3.631, 1.577, 17.979], ["Al", 0.595, 6.403, 17.618], ["Al", 6.469, 6.393, 17.721], ["Al", -0.611, 9.133, 17.556], ["Al", 5.06, 8.627, 17.61], ["Al", 7.702, 3.925, 17.62], ["Al", 1.993, 3.863, 17.995], ["Sc", 10.699, 0.563, 20.163], ["Sc", 5.047, 0.619, 20.163], ["Sc", 2.135, 5.557, 20.171], ["Sc", 7.868, 5.534, 20.101], ["Al", 9.266, 3.044, 20.222], ["Al", 3.595, 3.095, 20.272], ["Al", 0.7, 7.998, 20.186], ["Al", 6.462, 7.985, 20.161], ["Al", 0.71, 3.056, 20.269], ["Al", 6.431, 3.089, 20.161], ["Al", 3.601, 7.965, 20.185], ["Al", -2.082, 8.001, 20.217], ["Al", 7.878, 0.63, 20.186], ["Al", 2.193, 0.566, 20.246], ["Al", -0.703, 5.528, 20.127], ["Al", 5.002, 5.558, 20.215], ["Sc", 2.163, 2.241, 22.564], ["Sc", 7.851, 2.246, 22.557], ["Sc", 5.015, 7.177, 22.555], ["Sc", -0.679, 7.163, 22.559], ["Al", 0.729, 4.707, 22.578], ["Al", 6.43, 4.71, 22.562], ["Al", 3.58, 9.628, 22.576], ["Al", -2.096, 9.63, 22.588], ["Al", 3.586, 4.717, 22.599], ["Al", -2.102, 4.702, 22.559], ["Al", -4.941, 9.626, 22.573], ["Al", 0.755, 9.635, 22.575], ["Al", -0.69, 2.234, 22.597], ["Al", 5.017, 2.252, 22.577], ["Al", 2.16, 7.183, 22.577], ["Al", -3.52, 7.172, 22.562]]}}}, "run_times": ["r²SCAN relaxation of a bulk crystal, in our DFT code (2 atoms): 6 s on 8 vCPUs (AMD EPYC).", "r²SCAN relaxation of a bulk crystal, in our DFT code (4 atoms): 11 s on 16 vCPUs (AMD EPYC).", "r²SCAN relaxation of the bulk crystals on their common plane lattice, in our DFT code (4 atoms): 41 s on 16 vCPUs (Intel Xeon).", "search for the stack's forms with the learned potentials PET-MAD-XS and PET-MAD, 4 runs (184 atoms): 1,227 to 1,967 s each on 16 vCPUs (AMD EPYC).", "r²SCAN relaxation of the stack, in our DFT code, 4 runs (184 atoms): 500 to 1,989 s each on 32 vCPUs (AMD EPYC, Intel Xeon).", "r²SCAN single point, in our DFT code, 2 runs (184 atoms): 1,991 to 2,208 s each on 32 vCPUs (AMD EPYC).", "r²SCAN relaxation of one of the parted halves, in our DFT code, 2 runs (80 to 104 atoms): 138 to 484 s each on 16 vCPUs (AMD EPYC, Intel Xeon).", "r²SCAN single point, in our DFT code, in which at least one calculation stopped for want of memory, 2 runs: 597 to 1,136 s each on 16 vCPUs (AMD EPYC, Intel Xeon).", "r²SCAN single point, in our DFT code, 4 runs (104 to 184 atoms): 57 to 98 s each on one H100.", "PBEsol relaxation of a bulk crystal, in our DFT code, 2 runs (2 to 4 atoms): 12 to 15 s each on 16 vCPUs (AMD EPYC).", "PBEsol single point, in our DFT code, in which at least one calculation stopped for want of memory, 2 runs: 207 to 292 s each on 16 vCPUs (AMD EPYC).", "PBEsol single point, in our DFT code, 4 runs (104 to 184 atoms): 35 to 60 s each on one H100.", "RPBE relaxation of a bulk crystal, in our DFT code, 2 runs (2 to 4 atoms): 11 to 18 s each on 16 vCPUs (AMD EPYC).", "RPBE single point, in our DFT code, in which at least one calculation stopped for want of memory, 2 runs: 207 to 340 s each on 16 vCPUs (AMD EPYC).", "RPBE single point, in our DFT code, 4 runs (104 to 184 atoms): 40 to 57 s each on one H100.", "r²SCAN single point, in our DFT code, 2 runs (80 atoms): 511 to 562 s each on 16 vCPUs (AMD EPYC, Intel Xeon).", "PBEsol single point, in our DFT code, 2 runs (80 atoms): 211 to 694 s each on 16 vCPUs (AMD EPYC, Intel Xeon).", "RPBE single point, in our DFT code, 2 runs (80 atoms): 361 to 374 s each on 16 vCPUs (AMD EPYC, Intel Xeon 6975P-C).", "r²SCAN transmission in our DFT code, 4 runs (326 to 365 atoms): 221 to 262 s each on one H100.", "PBEsol transmission in our DFT code, 3 runs (326 to 365 atoms): 197 to 231 s each on one H100.", "LAK transmission in our DFT code, 3 runs (326 to 365 atoms): 240 to 293 s each on one H100.", "transmission in our DFT code, with no result as it ran out of memory, 3 runs: 40 to 237 s each on one H100.", "PBEsol+SOC transmission in our DFT code, in which at least one calculation stopped for want of memory, 3 runs: 5 to 10 s each on 32 vCPUs (AMD EPYC, Intel Xeon).", "search for forms with N moved into an interface with the learned potentials PET-MAD-XS and PET-MAD (184 atoms): 1,314 s on 16 vCPUs (Intel Xeon).", "r²SCAN relaxation of the stack, in our DFT code, 6 runs (184 atoms): 29 to 60 s each on one H100.", "r²SCAN relaxation of one of the parted halves, in our DFT code, 2 runs (80 to 104 atoms): 14 to 18 s each on one H100.", "PBEsol+SOC transmission in our DFT code (326 atoms): 2,044 s on one H100."]}